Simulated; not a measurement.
{"film": "amorphous InGaZnO₄ (cooled at 270 K/ps)", "defect": "one added O", "series": "Added O atoms in amorphous InGaZnO₄ (cooled at 270 K/ps), from site to site", "method": "Plane-wave PAW DFT in our DFT code, at the one k-point (¼, ¼, ¼) and at the film's own fixed lattice. r²SCAN found the structures, with the middle of a smooth cutoff at 330 eV in the searches and then at 540 eV. HSE06, DD-PBE0 and HISS are single points at those structures, at 510 eV. DD-PBE0 has 1/ε∞ = 0.279 of exact exchange, by the film's calculated ε∞, and HISS is a double range-separated hybrid. An even number of electrons was relaxed without spin, and then tested for a lower magnetic state in r²SCAN, but in the hybrids only at a peroxide's saddles with a narrow gap. \"HSE06, relaxed\" is no single point, but has each structure converged again in HSE06. At each charge DFT relaxed starting structures about the site. Where a first round of those gave a form of the wanted sort, with an even number of electrons, a learned potential proposed more. The lowest form of that sort was taken, which needn't be the lowest in the cell. Where hops were searched, it then settled, step by step, into any lower minimum that it reaches with its charge kept, either over less than 0.2 eV or, if that minimum is no hop away, by a way no higher than its lowest hop. The film wasn't annealed about it. At −2 the added O is an oxide ion like the rest, and is taken to be the one that is left over when all O are matched to the perfect film's sites by the least movement. At 0 two O are bonded, as a peroxide. The first starts lay within about 3.5 Å of the chosen O, and were followed wherever they relaxed to. The charge −1, which has one hole within 4.2 Å of the added O, was searched from their forms. A single hole counts as trapped if two atoms have at least 0.45 of its spin in r²SCAN, by Hirshfeld's moments. r²SCAN tends to spread a hole, and to distort the film too little about it. It may find none where a hybrid would, and the hybrids' single points may bind one too weakly. That, or a missed form, would make the correlation energy U too low. So a hole was also relaxed in HSE06 directly, with the metals pushed back from one O near the defect, and the spin set there. It began from r²SCAN's lowest minimum, or from the form with no hole, and r²SCAN's starts may include its result. In \"HSE06, relaxed\", levels and comparisons between sites take the lower of the two forms, unless that hole went over 4.2 Å away. Where it's over 0.1 eV the lower, those comparisons leave out the other methods' values that involve this charge, as a film's means always do. They leave out those values in every method where HSE06's hole didn't stay at the defect, and r²SCAN's lies over 0.2 eV above one that spread or went elsewhere. A formation energy has the Fermi level at the same method's conduction edge, counts O from ½O₂ at rest, and has Kumagai and Oba's correction for a charge's images. A level (q/q′) is the Fermi level at which those charges' lowest forms tie. Unless they say otherwise, levels are counted from the same method's conduction edge in the perfect cell, with its atoms at rest, so a positive one is in the band. The valence edge is that cell's highest filled level, and a level under it means that the holes would rather be in the band. Two charges' forms may lie at different places, and what is calculated from both then includes the energy of that move. The edges are from a 2×2×2 mesh through Γ. Electrons that spread over more than a quarter of the atoms are the band's, and give no value. Atoms' charges and spins, lengths and harmonic wavenumbers are r²SCAN's, the last with all but the defect's own atoms held. A free energy adds the ideal gases, those atoms' modes and an O₂'s spin states, less the chosen O's three modes for each O of the film that those atoms include or replace, and no other change in the film's vibrations or edges. To see whether the glass itself had relaxed, each of r²SCAN's forms was undone and relaxed, which can miss a gain. A form one hop away wasn't, and may include one. It's the end of a hop that was recorded, and others may end lower. In, Ga and Zn count as bonded to O, F or N within 2.65, 2.35 and 2.5 Å, and to Cl within 0.35 more. Two anions are bonded within 2.1 Å, or 2.3 with Cl. A metal's count of O leaves out an added O₂. Its bond to O is broken or made if it passes that length by 0.15 Å on both sides. Coordinates are in Å from the middle of the defect's anions, or from the O that has most of a lone hole, as are a form's distances to the chosen site and to other forms. The film's change leaves out any atom that is added or taken out, with its bonds.", "film's_making": "The film is modelled by 8 cubic, periodic and stoichiometric cells of 168 atoms, with no surface and no hydrogen of their own. A learned potential cooled each from a melt, at 270 K/ps from 1,900 to 700 K, at no pressure. r²SCAN relaxed the cells to zero pressure, though a cube keeps a shear stress of about 1 GPa, and aged them: it put a vacancy (neutral, and +2) or a proton at each O, or a hydride beside each metal atom, relaxed, undid that and relaxed again, and kept any form that was over 0.04 eV lower with no O–O or metal–metal bond. A wider search can still find lower ones. A sputtered or ALD film isn't made so, and its structure may differ.", "known_errors": "At 30 sites of ten such defects in three compositions, r²SCAN's search was repeated with up to twice the starts and other random shakes. Of their 55 forms, 51 kept their energy within 0.05 eV. The other four differed by 0.3 to 0.5 eV (20 to 35% of r²SCAN's mean gap), two each way, so a search can miss a lower form. In cells four times as large, relaxed again in r²SCAN at the lower cutoff and with no new search, 55 formation energies moved by 0.13 eV, and 39 levels by 0.12 (root mean squares; both about 9% of that gap). Those of charged added O, of two holes and of two trapped electrons moved by up to 0.5. At the same structures, 16 r²SCAN levels differed in VASP by 0.04 eV, and 47 formation energies by 0.08 (root mean squares; 3 and 6% of that gap). From each method's conduction edge, 27 two-electron levels of added O, and of N, F or Cl in an O's place, lay on average 0.60 eV higher in r²SCAN than in the RPA with G₀W₀'s edge, and 0.42 higher in HSE06 (20 and 14% of G₀W₀'s gap). DD-PBE0's and HISS's differed from the RPA's by 2 and 4% of it (root mean squares).", "lab_check": "No energy or level of this defect in an amorphous film was compared with a measurement, so those and their trends with composition are unchecked. We found no sound measured energy of a peroxide of In, Ga or Zn. In crystals, the enthalpies of making Li₂O₂, SrO₂ and BaO₂ from their metals' oxides and O₂ were compared with measured ones, at 298 K and with r²SCAN's harmonic modes. HSE06's were too high by 0.29 eV for each added O (a root mean square; 49% of their size), which misses our bar of 0.2 eV, DD-PBE0's by 49%, HISS's by 41% and r²SCAN's by 27%. HSE06's changes between metals were off by 17% of the measured changes, within our bar of 50%. HSE06's gap of amorphous InGaZnO₄ is 21% under measured ones, and DD-PBE0's and HISS's are 8 to 9% over.", "cell": {"atoms": "In24 Ga24 Zn24 O96", "side_Å": 13.06, "film's_density_g/cm³": 5.75}, "site": "cell 1, site 118, an O that was chosen at random, apart from its cell's others", "cell's_gap_eV": {"r²SCAN": 1.52, "HSE06": 2.63, "DD-PBE0": 3.61, "HISS": 3.57, "HSE06, relaxed": 2.67}, "calculated_static_permittivity_in_the_correction": 12.3, "charges": [{"charge": "0", "starting_structures": "51", "it_is": "a peroxide ion", "bonds": ["O–O at 1.488 Å"], "its_anions": [{"atom": "O", "its_metals_(and_how_many_O_each_has)": "In at 2.18 Å (5 O), In at 2.21 Å (5 O)", "Bader_charge_e": -0.77}, {"atom": "O", "its_metals_(and_how_many_O_each_has)": "In at 2.11 Å (6 O)", "Bader_charge_e": -0.67}], "from_the_chosen_site_Å": 2.86, "film's_change": {"furthest_move": "O by 0.44 Å", "bonds_broken": "1 In–O and 1 Zn–O", "bonds_made": "1 Zn–O"}, "atoms_within_3.5_Å_xyz": "O -0.50 -0.49 -0.25; O 0.50 0.49 0.25; In -0.55 2.30 0.08; In -0.17 -1.99 1.31; In -2.71 -0.37 -0.33; O -2.35 1.38 0.93; O -1.03 1.95 -2.00; O 0.52 -2.90 -0.50; O 1.73 0.55 -2.45; Ga -0.50 -2.34 -1.92; Ga -0.02 0.67 -2.99; O -0.80 -0.75 2.90; O 0.03 2.63 2.11; O 1.67 -1.87 2.26; Ga -2.22 0.34 2.53; O -2.23 -2.19 -1.31; Zn 2.54 1.92 -1.35; O -0.31 -1.08 -3.29", "its_own_atoms'_wavenumbers_cm⁻¹": [861, 461, 425, 316, 229, 192], "highest_filled_Kohn–Sham_level,_where_it's_over_the_valence_edge_and_lies_at_the_defect,_from_the_conduction_edge_eV": {"r²SCAN": -1.21, "HSE06": -2.4, "DD-PBE0": -3.41, "HSE06, relaxed": -2.26}, "formation_energy_eV": {"r²SCAN": 0.78, "HSE06": 0.92, "DD-PBE0": 0.9, "HISS": 0.78, "HSE06, relaxed": 0.91}, "to_add_for_a_free_energy_eV": {"against": "0.2 bar of O₂"}}, {"charge": "−1", "starting_structures": "8, of which 6 spread the hole over many atoms", "its_anions": [{"atom": "O", "its_metals_(and_how_many_O_each_has)": "Ga at 2.05 Å (5 O), In at 2.24 Å (6 O), Ga at 2.29 Å (5 O), In at 2.40 Å (6 O)", "Bader_charge_e": -1.03, "spin": 0.5}], "atoms_with_at_least_0.1_of_the_hole's_spin": [{"atom": "O", "its_metals_(and_how_many_O_each_has)": "Ga at 2.05 Å (5 O), In at 2.24 Å (6 O), Ga at 2.29 Å (5 O), In at 2.40 Å (6 O)", "Bader_charge_e": -1.03, "spin": 0.5, "is_the_defect's_own_atom": true}, {"atom": "O", "its_metals_(and_how_many_O_each_has)": "Ga at 1.83 Å (5 O), Ga at 1.88 Å (4 O), Zn at 2.09 Å (5 O)", "Bader_charge_e": -1.15, "spin": 0.3, "from_the_first_Å": 2.29, "is_the_defect's_own_atom": false}], "from_the_chosen_site_Å": 4.29, "film's_change": {"furthest_move": "O by 1.06 Å", "move_over_0.5_Å": "2 O", "bonds_broken": "1 In–O", "bonds_made": "1 In–O and 1 Zn–O"}, "atoms_within_3.5_Å_xyz": "O 0.00 0.00 0.00; Ga -0.53 1.49 1.30; In -1.15 -1.68 -0.92; O -1.56 0.02 1.67; Ga 2.01 -0.08 1.10; In -0.06 1.53 -1.85; O 2.46 -0.23 -0.69; O 1.17 1.33 2.00; O -0.01 -0.50 -2.63; O -0.65 2.73 -0.11; Ga 1.72 -1.24 -2.10; O 0.75 -2.66 -1.31; O -1.02 -2.76 1.04; O 1.88 -1.81 1.75; Ga -1.22 -1.63 2.48; O -3.05 -1.07 -0.44; O -2.29 1.33 -1.95", "formation_energy_eV": {"r²SCAN": 0.33, "HSE06": 0.63, "DD-PBE0": 0.25, "HISS": 0.38, "HSE06, relaxed": 0.58}, "of_which_the_images'_correction_in_r²SCAN_eV": 0.09, "the_hole_as_it_relaxed_in_HSE06_directly,_with_that_method's_lengths_and_spins": {"its_anions": [{"atom": "O", "its_metals_(and_how_many_O_each_has)": "Ga at 1.84 Å (4 O), Ga at 1.90 Å (5 O), Zn at 2.02 Å (5 O), In at 2.37 Å (6 O)", "spin": 0.14}], "atoms_with_at_least_0.1_of_the_hole's_spin": [{"atom": "O", "its_metals_(and_how_many_O_each_has)": "Ga at 1.94 Å (4 O), Zn at 2.18 Å (5 O), In at 2.23 Å (6 O)", "spin": 0.69, "is_the_defect's_own_atom": false}, {"atom": "O", "its_metals_(and_how_many_O_each_has)": "Ga at 1.84 Å (4 O), Ga at 1.90 Å (5 O), Zn at 2.02 Å (5 O), In at 2.37 Å (6 O)", "spin": 0.14, "from_the_first_Å": 2.3, "is_the_defect's_own_atom": true}], "from_the_chosen_site_Å": 3.15, "from_the_other_charges'_forms_Å": {"0": 2.7, "−2": 0.1}, "film's_change": {"furthest_move": "O by 1.34 Å", "move_over_0.5_Å": "2 O", "bonds_broken": "1 Ga–O", "bonds_made": "2 In–O and 1 Zn–O"}, "formation_energy_eV": {"HSE06, relaxed": 0.76}}}, {"charge": "−2", "starting_structures": "39", "it_is": "an oxide ion", "its_anions": [{"atom": "O", "its_metals_(and_how_many_O_each_has)": "Ga at 1.84 Å (5 O), Ga at 1.88 Å (4 O), Zn at 2.07 Å (5 O), In at 2.31 Å (6 O)", "Bader_charge_e": -1.32}], "from_the_chosen_site_Å": 3.2, "film's_change": {"furthest_move": "O by 1.38 Å", "move_over_0.5_Å": "3 O", "bonds_broken": "1 Ga–O", "bonds_made": "2 In–O and 1 Ga–O"}, "atoms_within_3.5_Å_xyz": "O 0.00 0.00 0.00; Ga 1.10 1.28 -0.72; Ga 0.38 -1.76 0.51; Zn -1.85 -0.73 -0.58; In -1.21 0.31 1.95; O -1.36 -1.76 1.18; O 1.74 0.00 -2.05; O 0.13 2.74 0.38; O -2.54 1.03 0.56; O 0.77 0.69 2.61; O -1.28 -1.08 -2.39; O 0.68 -2.83 -0.95; O 2.83 1.25 -0.01; O 1.58 -2.01 1.88; Zn -1.81 2.85 0.21; In 0.62 -1.70 -2.89; O 0.99 2.63 -2.07", "its_own_atoms'_wavenumbers_cm⁻¹": [724, 442, 349], "highest_filled_Kohn–Sham_level,_where_it's_over_the_valence_edge_and_lies_at_the_defect,_from_the_conduction_edge_eV": {"r²SCAN": -0.9, "HSE06": -2.05, "DD-PBE0": -3.03, "HISS": -2.95}, "formation_energy_eV": {"r²SCAN": -0.75, "HSE06": -0.83, "DD-PBE0": -1.65, "HISS": -1.54, "HSE06, relaxed": -0.91}, "of_which_the_images'_correction_in_r²SCAN_eV": 0.4, "to_add_for_a_free_energy_eV": {"against": "0.2 bar of O₂", "100 °C": 0.4}}], "between_the_charges'_forms_in_r²SCAN_Å": {"0 and −1": 4.4, "0 and −2": 2.7, "−1 and −2": 2.6}, "levels_from_the_conduction_edge_eV": {"(0/−2)": {"r²SCAN": -0.76, "HSE06": -0.88, "DD-PBE0": -1.28, "HISS": -1.16, "HSE06, relaxed": -0.91}, "(0/−1)": {"r²SCAN": -0.45, "HSE06": -0.29, "DD-PBE0": -0.65, "HISS": -0.4, "HSE06, relaxed": -0.33}, "(−1/−2)": {"r²SCAN": -1.08, "HSE06": -1.47, "DD-PBE0": -1.9, "HISS": -1.92, "HSE06, relaxed": -1.49}}, "those_levels_over_the_valence_edge_eV": {"(0/−2)": {"r²SCAN": 0.75, "HSE06": 1.75, "DD-PBE0": 2.33, "HISS": 2.41, "HSE06, relaxed": 1.76}, "(0/−1)": {"r²SCAN": 1.07, "HSE06": 2.34, "DD-PBE0": 2.96, "HISS": 3.17, "HSE06, relaxed": 2.35}, "(−1/−2)": {"r²SCAN": 0.44, "HSE06": 1.16, "DD-PBE0": 1.71, "HISS": 1.65, "HSE06, relaxed": 1.18}}, "correlation_energy_U,_the_second_electron's_level_less_the_first's_eV": {"r²SCAN": -0.63, "HSE06": -1.18, "DD-PBE0": -1.24, "HISS": -1.52, "HSE06, relaxed": -1.16}, "stablest_of_these_charges_at_the_conduction_edge,_before_any_hop": {"r²SCAN": "−2", "HSE06": "−2", "DD-PBE0": "−2", "HISS": "−2", "HSE06, relaxed": "−2"}, "those_methods_agree_on_it": true, "repeats": [{"method": "r²SCAN in VASP 6.6.1, with its usual PAW potentials (In_d, Ga_d, Zn and O), at 600 eV and at the same k-point and structures. Where a filled level lies within 0.5 eV of the conduction edge, the lower of a singlet and a triplet is taken. A charged cell's PBEsol start warns of BRMIX, as it begins from neutral atoms. The gases, the alignment, the gap and the edge are VASP's own, the last two from a run at Γ alone.", "cell's_gap_eV": 1.5, "formation_energy_by_charge_eV": {"0": 0.75, "−2": -0.9}, "level_(0/−2)_from_the_conduction_edge_eV": -0.83}], "note_on_the_runs": "A run of rough relaxations has up to four, with the time of all and the steps of the longest.", "run_times": ["rough r²SCAN relaxations of a search, in our DFT code, 35 runs (168 to 169 atoms): 141 to 1,507 s each on 4 vCPUs (AMD EPYC, Intel Xeon).", "relaxations with a learned potential, and not DFT, 2 runs (169 atoms): 7 s each on one shared H100.", "r²SCAN relaxation and single point, in our DFT code, 3 runs (169 atoms): 357 to 797 s each on 8 vCPUs (Intel Xeon).", "single points in HSE06, DD-PBE0, HISS, with the search for lower states, in our DFT code, 3 runs (169 atoms): 41 to 141 s each on one H100.", "HSE06 relaxation and single point, in our DFT code, 4 runs (169 atoms): 23 to 57 s each on one H100.", "r²SCAN force constants by finite differences, in our DFT code, 3 runs (168 to 169 atoms): 185 to 366 s each on 8 vCPUs (AMD EPYC).", "the molecule O₂ in each method, in our DFT code (2 atoms): 69 s on one H200.", "rough r²SCAN relaxations of a search, in our DFT code (168 atoms): 43 s on 8 vCPUs (AMD EPYC).", "r²SCAN relaxation and single point, in our DFT code (168 atoms): 14 s on one H100.", "single points in HSE06, DD-PBE0, HISS, with the search for lower states, in our DFT code (168 atoms): 38 s on one H200.", "HSE06 relaxation and single point, in our DFT code (168 atoms): 26 s on one H200.", "single points in r²SCAN, HSE06, DD-PBE0, HISS, with the search for lower states, in our DFT code (168 atoms): 129 s on one H100.", "single points in HSE06, with the search for lower states, in our DFT code (168 atoms): 36 s on one H200."]}